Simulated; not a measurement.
{"formula": "La2ZnSnSe5", "space_group": "Cmc2_1", "property": "refractive index and optical absorption", "method": {"name": "r²SCAN+rVV10 by independent particles, moved to HSE06's gap, without excitons, local fields, phonons or spin–orbit coupling", "program": "dft", "known_error": "In our tests on 54 crystals with direct gaps over 1.2 eV, it missed the refractive index measured below the gap by 3% on average, while Abbe numbers were about a quarter too high, and absorption near the edge was often only half the measured."}, "notes": ["r²SCAN+rVV10 misplaces the f levels of La, so the transitions from or to them are unreliable.", "Coordinates of k are in the reciprocal axes of the conventional cell."], "caution": "Some of these results are doubtful; see the notes after them.", "structure": {"cell": {"a": 4.163, "b": 18.092, "c": 12.266}, "sites": [["La", "4a", 0, 0.1104, 0], ["La", "4a", 0, 0.1268, 0.3777], ["Zn", "4a", 0, 0.4443, 0.2336], ["Sn", "4a", 0, 0.2043, 0.6716], ["Se", "4a", 0, 0.0423, 0.629], ["Se", "4a", 0, 0.2863, 0.006], ["Se", "4a", 0, 0.3199, 0.3409], ["Se", "4a", 0, 0.3634, 0.6847], ["Se", "4a", 0, 0.4948, 0.9107]], "relaxed_in": "r²SCAN+rVV10", "starting_structure": "a calculated one from the Alexandria database"}, "values": {"refractive_index_at_long_wavelengths": 3.14, "electronic_permittivity": 9.86, "refractive_index_at_589_nm": 3.78, "refractive_index_at_589_nm_by_polarisation": {"along a": 3.74, "along b": 3.82, "along c": 3.78}, "birefringence_at_long_wavelengths": 0.015, "birefringence_at_589_nm": 0.083, "abbe_number": null, "onset_of_direct_absorption_at_1_per_μm_eV": 1.52, "onset_above_band_gap_eV": 0.6, "onset_of_direct_absorption_at_10_per_μm_eV": 2.29, "direct_absorption_at_589_nm_per_μm": 5.2, "efficiency_of_an_ideal_solar_cell_0.5_μm_thick_by_direct_absorption_percent": 16.3}, "ground_state": {"method": "r²SCAN+rVV10", "program": "dft", "energy_above_hull_meV_per_atom": 58, "magnetic_order": "none"}, "notes_on_the_results": {"notes": ["Every transition is moved up by 0.27 eV, which makes the least direct gap 1.30 eV, as in HSE06. The band gap in HSE06 is 0.92 eV, and without phonons nothing is absorbed between the two.", "The transition across r²SCAN+rVV10's least direct gap, at a point near k = (0, 1, 0.28), is weak: its Kane energy 2|p|²/m is 0.13 eV, as a mean over polarisations (0.00 along a, 0.00 along b and 0.39 along c). The first transition at that point whose mean Kane energy is 1 eV or more lies 1.50 eV higher.", "Some polarisation reaches 1 per μm at 1.33 eV, and at 1.82 eV all of them do, a spread of 0.49 eV. By axis, it is first reached at 1.82 eV along a, 1.52 eV along b and 1.33 eV along c. In between, the strongest absorption falls back to 1.5 per μm, at 1.64 eV.", "Up to 8 eV, the mean ε₂, smoothed by 0.1 eV, has a peak of 15 at 4.5 eV.", "Light of 589 nm lies above the direct gap, so the index there is the real part of a complex one, which we haven't tested and which can change fast with the wavelength. The mean index rises by 0.3633 from 656 to 486 nm, for an Abbe number of 7.7, which doesn't count, since the crystal absorbs at or near those wavelengths.", "Sunlight (AM1.5G) offers 52.0 mA/cm² above the band gap of 0.92 eV, of which a film 500 nm thick on a mirror, with no reflection at its front, absorbs 28.6 by direct transitions. With only the radiative loss of a perfect absorber with that gap, a film's efficiency would be 16.3%. With so indirect a gap a real film also absorbs with a phonon's help, as silicon does, and could be far more efficient.", "The onsets share the error of HSE06's gap. In our tests on 27 semiconductors to which it gave under 1 eV, HSE06 missed the measured gap by 0.2 eV on average.", "The remaining notes are on the crystal's structure and ground state.", "At its size, the gap in r²SCAN+rVV10 is typically 20 to 40% too narrow, by our tests, and can be under half the real one."]}, "run_times": {"this_property": ["HSE06 single point with band energies (18 atoms, 60 k-points, bands at 5 k-points): 61 s on 32 vCPUs (AMD EPYC).", "r²SCAN+rVV10 single point with independent-particle optics (18 atoms, 80 k-points, 260 bands, k·p interpolation between the k-points): 74 s on 16 vCPUs (AMD EPYC).", "r²SCAN+rVV10 single point with independent-particle optics (18 atoms, 80 k-points, 1 k-point for the optics, 76 empty bands): 46 s on 16 vCPUs (AMD EPYC).", "Together these used 65 vCPU-minutes."]}}